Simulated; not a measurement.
{"formula": "Ba2Mg12Zn5", "space_group": "R-3m", "property": "relaxed structure and formation energy", "method": {"name": "r²SCAN", "program": "dft", "known_error": "On alloys and other crystals with few anions or none in our tests, it missed measured formation enthalpies by 0.05 eV per atom and volumes by 1.5% on average. Its competing phases and elements may have used any of our builds. Put on one zero, their energies agreed within 0.13 meV per atom in nine of ten, but about one magnetic run in fifty ended in another state."}, "notes": ["A learned potential took the relaxation's first steps, and DFT finished it. No distortion of lower symmetry was looked for, except any that an order of spins or orbitals brings, so the crystal may be unstable against one.", "The hull is built from a list of measured and predicted phases of these elements, in the same method. Most of those were relaxed by a learned potential and then loosely by DFT, which in a few left the potential's cell as it was.", "The states at the Fermi level are averaged over about 0.1 eV.", "A label such as Mg1 counts that element's sites, in the structure's order.", "The formation energy is relative to bcc Ba, hcp Mg and hcp Zn.", "Our list of phases has no other structure of this formula, so none was compared."], "structure": {"cell": {"a": 10.178, "c": 14.812}, "sites": [["Ba", "6c", 0, 0, 0.3383], ["Mg", "18f", 0.2876, 0, 0], ["Mg", "18h", 0.1565, 0.8435, 0.1797], ["Zn", "6c", 0, 0, 0.089], ["Zn", "9d", 0.5, 0, 0.5]], "relaxed_in": "r²SCAN", "before_relaxation": {"source": "a calculated one from the Alexandria database", "space_group": "R-3m", "cell": {"a": 10.234, "c": 14.891}, "sites": [["Ba", "6c", 0, 0, 0.3383], ["Mg", "18f", 0.2902, 0, 0], ["Mg", "18h", 0.157, 0.843, 0.1797], ["Zn", "6c", 0, 0, 0.0901], ["Zn", "9d", 0.5, 0, 0.5]]}}, "values": {"formation_energy_eV_per_atom": -0.085, "energy_above_hull_meV_per_atom": 50, "cohesive_energy_eV_per_atom": 1.77, "band_gap_eV": 0.0, "states_at_fermi_level_per_eV_per_atom": 0.51, "unenhanced_sommerfeld_coefficient_mJ_per_K2_per_mol_of_atoms": 1.2, "density_g_per_cm3": 3.35, "volume_Å3_per_atom": 23.31, "magnetic_order": "none", "dimensions_of_bonding": 3, "is_polar": false, "nearest_neighbours_Å": {"Zn–Zn": 2.64, "Mg–Zn": 2.86, "Ba–Mg": 3.63}, "neighbours": {"Ba": "15 Mg at 3.63 to 4.05 Å and 4 Zn (1 at 3.69 and 3 at 3.89 Å)", "Mg1": "4 Zn (2 at 2.90 and 2 at 3.21 Å), 6 Mg (2 at 2.93, 2 at 3.05 and 2 at 3.14 Å) and 2 Ba at 3.65 Å [distorted icosahedron]", "Mg2": "3 Zn (2 at 2.86 and 1 at 3.07 Å), 6 Mg (2 at 3.05 and 4 at 3.14 Å) and 3 Ba (1 at 3.63, 1 at 3.82 and 1 at 4.05 Å)", "Zn1": "4 Zn (1 at 2.64 and 3 at 3.16 Å), 9 Mg (3 at 3.07 and 6 at 3.21 Å) and 1 Ba at 3.69 Å", "Zn2": "8 Mg (4 at 2.86 and 4 at 2.90 Å), 2 Zn at 3.16 Å and 2 Ba at 3.89 Å [icosahedron]"}, "lowest_mixture_of_other_formulas": [{"formula": "BaMg9Zn2", "space_group": "I4_1/amd", "share_of_atoms": 0.81, "formation_energy_eV_per_atom": -0.113, "structure_is_from": "Alexandria"}, {"formula": "BaZn5", "space_group": "Cmcm", "share_of_atoms": 0.154, "formation_energy_eV_per_atom": -0.26, "structure_is_from": "the Materials Project"}, {"formula": "BaMg2", "space_group": "P6_3/mmc", "share_of_atoms": 0.036, "formation_energy_eV_per_atom": -0.097, "structure_is_from": "the Materials Project"}], "energy_above_that_mixture_meV_per_atom": 50}, "notes_on_the_results": {"notes": ["The relaxed crystal is itself among the listed phases, one from Alexandria.", "No moments survive from a start with parallel spins."]}, "run_times": {"relaxation_and_ground_state": ["The learned potential PET-MAD, first guess at the structure, which DFT may not use (19 atoms): 16 s on 4 vCPUs (AMD EPYC).", "r²SCAN single point, 2 runs (19 atoms): 12 s (80 k-points, light settings) and 24 s (3×3×3 k-mesh, spin-polarised) on 4 vCPUs (AMD EPYC).", "r²SCAN single point, 2 runs (19 atoms): 8 s (80 k-points, spin-polarised, light settings) and 10 s (200 k-points) on 16 vCPUs (AMD EPYC).", "r²SCAN relaxation (19 atoms, 108 k-points, 4 steps): 11 s on 16 vCPUs (AMD EPYC).", "r²SCAN single point with band energies (19 atoms, 108 k-points, bands at 101 k-points): 15 s on 16 vCPUs (AMD EPYC).", "Together these used 15 vCPU-minutes."]}}